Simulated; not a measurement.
{"formula": "Th3N4", "space_group": "R-3m", "property": "relaxed structure and ground state", "method": {"name": "BEEF-vdW", "program": "VASP 6.6.1", "in_general": "The crystal is relaxed with density functional theory in VASP, a plane-wave PAW code, using BEEF-vdW, a nonlocal van der Waals functional that was trained on molecules, solids and surfaces, with spin. DFT starts from a learned potential's guess (PET-MAD or PET-OMat) where that lies near the starting structure, and from the starting structure too where the guess goes far. A few collinear magnetic orders are tried wherever a moment survives, and the relaxation keeps the starting symmetry unless such an order lowers it. All this is at 0 K, for perfectly ordered crystals, without zero-point energy, spin–orbit coupling or a Hubbard U. VASP gives the energies, forces and stresses, and our own optimiser moves the atoms and the cell, with the stress corrected for the finite cutoff."}, "notes": ["Thorium has no stable isotope, so this crystal is radioactive."], "values": {"volume_Å3_per_atom": 17.2, "density_g_per_cm3": 10.38, "formation_energy_eV_per_atom": -1.587, "band_gap_eV": 1.56, "least_direct_gap_eV": 2.01, "magnetic_order": "none"}, "structure": {"cell": {"a": 3.884, "c": 27.641}, "sites": [["Th", "3a", 0, 0, 0], ["Th", "6c", 0, 0, 0.2219], ["N", "6c", 0, 0, 0.1324], ["N", "6c", 0, 0, 0.377]], "relaxed_in": "BEEF-vdW", "starting_structure": "a measured one from the Crystallography Open Database", "before_relaxation": {"space_group": "R-3m", "cell": {"a": 3.875, "c": 27.39}, "sites": [["Th", "3a", 0, 0, 0], ["Th", "6c", 0, 0, 0.2221], ["N", "6c", 0, 0, 0.132], ["N", "6c", 0, 0, 0.3766]]}}, "measured": ["Measured at an unlisted temperature: a = 3.875 Å and c = 27.390 Å (Bowman and Arnold, Acta Crystallographica B 27, 243, 1971; COD 2107066). The relaxed volume is 1.4% larger. In the measured cell, the relaxed fractional coordinates put every atom within 0.02 Å of its measured place."], "notes_on_the_results": {"notes": ["Relaxed Th₃N₄: space group R-3m, 7 atoms in the primitive cell, 17.20 Å³ per atom, 10.38 g/cm³", "Neighbours: Th1 has 6 N at 2.55 Å and 12 Th (6 at 3.81 and 6 at 3.88 Å) [ThN₆ octahedron, angles 81 to 99°]. Th2 has 7 N (3 at 2.32, 1 at 2.47 and 3 at 2.92 Å) and 12 Th (3 at 3.79, 3 at 3.81 and 6 at 3.88 Å). N1 has 4 Th (3 at 2.32 and 1 at 2.47 Å). N2 has 6 Th (3 at 2.55 and 3 at 2.92 Å).", "Formation energy: −1.587 eV per atom, from fcc Th (space group Fm-3m) and N₂ molecules.", "Magnetism: no moments survive from a start with parallel spins.", "Band gap (BEEF-vdW): 1.56 eV, indirect, from a point near k = (0.31, 0.35, 0.81) to the zone-boundary point k = (0, 0.5, 1). The least direct gap is 2.01 eV, at a point near k = (0.27, 0.37, 1). Here k is in the reciprocal axes of the conventional cell."]}, "run_times": {"this_calculation": ["VASP, BEEF-vdW single point, 2 runs (7 atoms): 31 s (49 k-points, spin-polarised, light settings) and 48 s (200 k-points) on 16 vCPUs.", "The learned potential PET-OMat, finite-difference Hessian to precondition DFT's relaxation (7 atoms): 9 s on 4 vCPUs (AMD EPYC).", "VASP, BEEF-vdW relaxation (7 atoms, 49 k-points, 4 steps): 77 s on 16 vCPUs (AMD EPYC).", "VASP, BEEF-vdW single point with band energies (7 atoms, 100 k-points, bands at 108 k-points): 76 s on 16 vCPUs (AMD EPYC).", "Together these used 62 vCPU-minutes."]}}